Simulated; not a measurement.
{"material": "amorphous In₇₄Si₁₈Sn₈ oxide", "family": "amorphous oxide semiconductors", "design": {"base": "In", "second": "Si", "second_percent": 18, "third": "Sn", "third_percent": 8, "fourth": null, "fourth_percent": 0}, "nominal_atomic_percent": {"In": 28.14, "O": 61.98, "Si": 6.84, "Sn": 3.04}, "method": "One cell of this glass, which learned potentials quenched from the melt and DFT then relaxed. One cell's values scatter about the glass's. Springs kept the hot anions from pairing. So fast a quench leaves more disorder than a real glass has, and the composition may really crystallise or unmix. VASP then calculated the cells in r²SCAN+rVV10 at one k-point, without spin. A cell counts as relaxed if no force is over 0.15 eV/Å. A learned potential proposes how the ions follow a strain or a field, and directions in which it slides are pinned. That can leave one cell's modulus a fifth too high. The moduli are Voigt's averages, an upper bound. Neighbours are counted within 1.32 times the cation's usual distance to its three nearest anions, and their means are over the cations. The mean bond length averages each kind of bond's median. The formation energy is from the elements' crystals and molecules, whose runs had their own cutoff and k-meshes, with no correction. The electrons' responses are plain r²SCAN's. ε∞ is from our DFT code, by perturbation theory on a 3×3×3 mesh, with the cells as VASP had relaxed them. The ions' part of κ is VASP's, with Born charges from a finite field at one k-point. The spectrum is VASP's, of independent electrons on a 3×3×3 mesh, with the empty bands raised by HSE06's shift. Tauc's line is fitted where α is 30,000 to 200,000 per cm, and no gap is given where it ends well below the cells' lowest transitions. The index is at 633 nm, from our DFT code's ε∞, with that spectrum's dispersion.", "check_against_measurements": {"summary": "Against measurements on dense films and bulk glasses of oxides and oxynitrides, this method's mean error, and its root-mean-square error in a change, were: density 1% low and 5% (45 cases); Young's modulus 18% low and 21% (29 cases); index 1% high and 3% (34 cases); dielectric constant κ 3% low and 37% (76 cases); Tauc gap 13% low and 23% (31 cases, and 1 with no value). Over amorphous materials of all sorts, they were 1% high and 2% for 50 bond lengths, and 1% high and 13% for 53 coordination numbers. No formation energy or thermal conductivity was compared. Those cases had ε∞ from VASP's finite field at one k-point, so the index and κ with our DFT code's ε∞ haven't been compared with measurements.", "properties": {"density": {"bar": "met", "least_change_taken_as_resolved": "12%"}, "Young's modulus": {"bar": "missed, with an error in a change of 21% (23% among films), against a bar of 11% and 64% for predicting no change", "least_change_taken_as_resolved": "26%"}, "refractive index": {"bar": "missed, with an error in a change of 4.1% among films, against a bar of 3.5% and 19% for predicting no change", "least_change_taken_as_resolved": "7%"}, "dielectric constant κ": {"bar": "missed, with an error in a change of 37% (45% among films), against a bar of 15% and 90% for predicting no change", "least_change_taken_as_resolved": "57%"}, "mean bond length": {"bar": "missed, with an error in a change of 2.7% among films, against a bar of 2% and 22% for predicting no change", "least_change_taken_as_resolved": "4%"}, "mean coordination number": {"bar": "missed, with an error in a change of 13% (15% among films), against a bar of 10% and 69% for predicting no change", "least_change_taken_as_resolved": "17%"}}}, "atoms_in_the_cell": {"In": 28, "O": 62, "Si": 7, "Sn": 3}, "density_g_per_cm3": 6.115, "youngs_modulus_gpa": 89.417, "mean_coordination": 5.395, "mean_bond_length_angstrom": 2.073, "formation_energy_ev_per_atom": -2.026, "static_dielectric_constant": 14.171, "refractive_index": 2.044, "bulk_modulus_gpa": 90.515, "shear_modulus_gpa": 33.481, "electronic_dielectric_constant": 3.989, "hse06_gap_between_levels_at_gamma_ev": 2.423, "failures": [], "structure_from_the_learned_potential": {"cubic_cell_side_angstrom": 10.939, "positions_angstrom": {"In": [[10.894, 8.999, 0.122], [9.338, 0.951, 1.182], [9.215, 5.753, 4.236], [4.014, 10.662, 6.406], [5.825, 6.187, 3.911], [1.94, 0.502, 8.892], [4.601, 5.497, 7.856], [4.778, 9.216, 3.141], [8.115, 9.098, 9.283], [6.374, 1.015, 0.057], [1.883, 2.713, 6.384], [6.731, 3.507, 2.543], [4.863, 9.438, 9.778], [2.976, 4.66, 3.926], [9.934, 2.439, 9.466], [7.831, 8.858, 1.874], [8.046, 3.7, 6.839], [3.781, 3.576, 1.065], [0.255, 4.059, 1.307], [1.955, 8.346, 7.773], [7.084, 9.043, 5.757], [10.3, 5.954, 9.102], [7.248, 0.733, 4.109], [1.404, 7.959, 3.14], [2.766, 0.08, 1.23], [7.253, 0.89, 7.577], [9.875, 2.582, 4.288], [7.112, 3.962, 9.938]], "O": [[0.71, 10.133, 7.628], [3.006, 1.26, 7.266], [1.431, 10.581, 10.714], [10.824, 2.259, 0.363], [8.947, 7.806, 0.201], [3.267, 6.919, 8.713], [10.726, 0.953, 2.923], [5.141, 7.948, 4.804], [6.56, 10.724, 9.226], [2.116, 6.84, 6.236], [5.754, 5.504, 9.585], [6.808, 5.387, 7.155], [8.778, 6.901, 2.5], [6.659, 2.8, 8.17], [1.094, 7.465, 1.14], [8.606, 7.11, 8.45], [4.356, 5.836, 5.769], [9.03, 4.24, 8.85], [9.584, 4.213, 5.633], [8.081, 7.148, 5.697], [8.515, 9.896, 7.212], [3.26, 8.798, 6.038], [1.003, 2.588, 8.572], [3.902, 8.071, 0.106], [10.91, 5.967, 7.18], [2.921, 2.659, 10.318], [7.313, 4.841, 4.009], [8.28, 2.088, 2.829], [0.241, 1.561, 5.673], [10.067, 4.211, 2.977], [3.01, 4.072, 7.964], [3.389, 9.888, 8.441], [7.482, 10.85, 1.428], [2.917, 9.35, 2.396], [4.601, 0.006, 0.298], [3.356, 1.758, 2.276], [2.085, 4.288, 2.109], [0.751, 7.651, 9.493], [9.912, 9.583, 2.192], [3.333, 2.69, 4.741], [8.043, 1.862, 5.662], [8.136, 2.172, 10.657], [1.36, 4.869, 10.023], [5.928, 7.563, 2.16], [7.355, 5.545, 0.714], [9.315, 10.53, 4.712], [6.392, 8.011, 7.511], [4.822, 4.612, 2.881], [5.639, 1.956, 3.563], [5.817, 3.036, 0.656], [9.958, 5.454, 0.298], [0.183, 6.64, 4.517], [6.061, 10.862, 6.127], [3.049, 6.875, 3.865], [3.816, 5.576, 0.456], [9.338, 1.36, 7.885], [1.441, 4.485, 5.369], [3.99, 0.095, 4.283], [9.51, 10.352, 10.324], [0.747, 9.59, 4.189], [6.84, 9.651, 3.702], [6.51, 8.357, 10.521]], "Si": [[8.785, 6.352, 0.964], [7.513, 6.843, 7.25], [3.585, 7.303, 5.405], [4.059, 1.624, 3.753], [2.148, 3.609, 9.263], [0.815, 5.927, 5.859], [10.479, 10.388, 3.527]], "Sn": [[10.16, 0.054, 6.599], [5.509, 6.722, 0.281], [2.388, 6.768, 10.577]]}}, "structure_relaxed_by_dft": {"cubic_cell_side_angstrom": 10.893, "positions_angstrom": {"In": [[10.851, 8.911, 0.144], [9.369, 0.976, 1.123], [9.191, 5.712, 4.25], [3.958, 10.665, 6.333], [5.871, 6.209, 3.957], [1.892, 0.536, 8.872], [4.604, 5.548, 7.825], [4.733, 9.217, 2.863], [8.04, 9.064, 9.241], [6.351, 0.941, 0.182], [1.867, 2.718, 6.327], [6.755, 3.571, 2.465], [4.769, 9.381, 9.856], [3.027, 4.687, 3.901], [9.892, 2.481, 9.377], [7.87, 8.788, 1.925], [7.973, 3.68, 6.747], [3.772, 3.535, 1.043], [0.307, 4.057, 1.285], [1.947, 8.333, 7.772], [6.912, 9.032, 5.692], [10.192, 5.955, 9.072], [7.247, 0.75, 4.006], [1.299, 7.938, 3.164], [2.643, 0.124, 1.303], [7.19, 0.878, 7.577], [9.845, 2.578, 4.26], [7.044, 3.879, 9.859]], "O": [[0.678, 10.103, 7.612], [2.961, 1.274, 7.231], [1.402, 10.528, 10.686], [10.831, 2.273, 0.306], [8.87, 7.701, 0.197], [3.3, 6.967, 8.734], [10.764, 0.886, 2.825], [5.054, 8.01, 4.673], [6.441, 10.708, 9.262], [2.134, 6.817, 6.234], [5.862, 5.548, 9.497], [6.76, 5.363, 7.054], [8.761, 6.826, 2.511], [6.571, 2.792, 8.085], [1.053, 7.333, 1.159], [8.556, 7.125, 8.338], [4.378, 5.88, 5.718], [8.937, 4.241, 8.776], [9.589, 4.19, 5.639], [7.965, 7.146, 5.597], [8.415, 9.845, 7.158], [3.25, 8.786, 6.074], [0.994, 2.629, 8.485], [3.871, 7.979, 0.262], [0.037, 5.878, 7.214], [2.895, 2.56, 10.244], [7.296, 4.784, 4.059], [8.3, 2.135, 2.754], [0.244, 1.538, 5.614], [10.088, 4.212, 2.969], [3.049, 4.093, 7.95], [3.352, 9.899, 8.499], [7.583, 10.788, 1.485], [2.736, 9.341, 2.448], [4.691, 10.642, 0.764], [3.291, 1.808, 2.269], [2.125, 4.335, 2.085], [0.734, 7.605, 9.46], [10.002, 9.381, 2.247], [3.4, 2.719, 4.732], [8.006, 1.862, 5.596], [8.107, 2.123, 10.578], [1.376, 4.826, 10.019], [5.969, 7.513, 2.134], [7.313, 5.4, 0.807], [9.246, 10.543, 4.63], [6.274, 7.951, 7.434], [4.861, 4.686, 2.808], [5.643, 1.969, 3.426], [5.777, 2.961, 0.611], [9.884, 5.36, 0.272], [0.153, 6.649, 4.568], [5.993, 10.871, 6.112], [2.973, 6.868, 3.841], [3.852, 5.448, 0.272], [9.286, 1.335, 7.843], [1.461, 4.479, 5.318], [3.995, 0.108, 4.205], [9.458, 10.258, 10.304], [0.713, 9.549, 4.359], [6.788, 9.628, 3.647], [6.453, 8.294, 10.438]], "Si": [[8.736, 6.254, 0.982], [7.439, 6.828, 7.169], [3.563, 7.332, 5.347], [4.074, 1.645, 3.711], [2.161, 3.595, 9.215], [0.835, 5.9, 5.864], [10.479, 10.325, 3.531]], "Sn": [[10.089, 0.032, 6.538], [5.511, 6.645, 0.293], [2.372, 6.704, 10.566]]}}, "run_times": ["r²SCAN response to a field in our DFT code, 4 runs (100 atoms): 26 to 32 s each on one H100."]}